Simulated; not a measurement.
{"formula": "NiRhCu4", "space_group": "P4/mmm", "property": "plasma frequency and Fermi velocity", "method": {"name": "r²SCAN", "program": "The DFT code and BoltzTraP2 26.3.1", "known_error": "In our tests on 28 metals, its plasma frequencies missed the measured ones by 13% in the median and were mostly too high, most of all in the magnets Fe and FeSn, at 1.7 and 2.6 times the measured."}, "notes": ["BoltzTraP2 interpolated the bands from 275 irreducible k-points. The sums over the Fermi surface are at 300 K, without spin–orbit coupling. The plasma frequency is Drude's, unscreened. All electrons are taken to have one mean free path λ, which isn't calculated. Correlations that make electrons heavier are left out.", "These are the figures of the magnetic order that is given, and can change much with that order.", "The remaining notes are on the crystal's structure and ground state.", "r²SCAN can give a metal moments that are too large, or that the real one lacks, and can choose the wrong order."], "caution": "The crystal's structure or ground state is in some doubt; see the notes after the results.", "structure": {"cell": {"a": 2.58, "c": 10.585}, "sites": [["Ni", "1a", 0, 0, 0], ["Rh", "1d", 0.5, 0.5, 0.5], ["Cu", "2g", 0, 0, 0.3206], ["Cu", "2h", 0.5, 0.5, 0.1568]], "relaxed_in": "r²SCAN", "starting_structure": "a calculated one from the Alexandria database"}, "values": {"plasma_frequency_eV": 6.02, "rms_fermi_velocity_1e5_m_per_s": 5.14, "resistivity_times_mean_free_path_1e-16_ohm_m2": 7.75, "lowest_plasma_frequency_eV": 5.22, "highest_plasma_frequency_eV": 6.39, "resistivity_times_mean_free_path_along_best_axis_1e-16_ohm_m2": 6.67, "resistivity_times_mean_free_path_along_worst_axis_1e-16_ohm_m2": 11.5, "spin_polarisation_of_current_percent": 22}, "ground_state": {"method": "r²SCAN", "program": "dft", "energy_above_hull_meV_per_atom": 58, "magnetic_order": "ferromagnetic", "kind_of_order_is_decided_in_this_method": false}, "notes_on_the_results": {"notes": ["The plasma frequency is 6.39 eV in the ab plane and 5.22 along c, with a root mean square of 6.02.", "The resistivity times λ is 6.67 × 10⁻¹⁶ Ω m² in the ab plane and 11.5 along c, with a harmonic mean of 7.75.", "The mean plasma frequency is 4.70 eV for the majority spin and 3.76 eV for the minority spin, which add in squares. In these sums the two spins have 0.24 and 0.37 states per eV and atom, with root-mean-square velocities of 6.37 and 4.13 × 10⁵ m/s. With one relaxation time, the current's spin polarisation is 22%, in favour of the majority spin.", "The remaining notes are on the crystal's structure and ground state.", "The magnetic order is undecided, since the lowest states are too close to rank with confidence.", "The ground state leaves out spin–orbit coupling, which is strong on Rh, and can change or remove the moments, and with them the order and any gap."]}, "run_times": {"this_property": ["r²SCAN single point with band energies, 3 runs (6 atoms, 1,568 k-points, spin-polarised): from 15 s (bands at 110 k-points) to 27 s (bands at 320 k-points) on 16 vCPUs (AMD EPYC), summing to 59 s.", "BoltzTraP2, band interpolation and Boltzmann transport, 2 runs (6 atoms, 17 bands): 25 s (275 irreducible k-points) and 28 s (110 irreducible k-points) on 4 vCPUs (AMD EPYC).", "Together these used 19 vCPU-minutes."]}}